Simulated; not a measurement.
{"formula": "AgHgGe2O6", "space_group": "C2/c", "property": "electric field gradients and quadrupole couplings", "method": {"name": "r²SCAN", "program": "dft", "known_error": "These runs use the DFT code's usual PAW data, as the ground state did."}, "notes": ["The gradients are for atoms at rest. Vzz is the tensor's principal value of largest size. A coupling is the size of eQVzz/h, for the isotope's tabulated quadrupole moment Q (Stone, IAEA, INDC(NDS)-0833, 2021). A site's number counts its element's sites in the structure's order.", "Spin–orbit coupling is left out, which can move the gradients at and beside Hg. In our tests it moved some heavy elements' by next to nothing, and Bi's in Bi₂Se₃ by over half.", "We haven't compared a gradient at Hg with measurement, so the known error doesn't cover it.", "The gradients are those of the magnetic state, whose order, uneven filling of the orbitals or slight distortion can give a site a gradient or an asymmetry that the structure's symmetry forbids. Where it makes a site's atoms differ, the largest is given. An NQR line leaves out the hyperfine field of that order, which would split it.", "The remaining notes are on the crystal's structure and ground state.", "r²SCAN can choose the wrong magnetic order, or give one to a crystal that really has none."], "caution": "Some of these results are doubtful; see the notes after them.", "values": {"sites": {"Ag": {"Vzz_1e21_V_per_m2": 10.0, "asymmetry": 0.08}, "Hg": {"Vzz_1e21_V_per_m2": -50.5, "asymmetry": 0.05, "Vzz_axis": "towards a neighbouring O", "isotope": "201Hg", "quadrupole_coupling_size_MHz": 472, "highest_NQR_line_MHz": 236}, "Ge": {"Vzz_1e21_V_per_m2": -6.18, "asymmetry": 0.45, "isotope": "73Ge", "quadrupole_coupling_size_MHz": 29.3, "highest_NQR_line_MHz": 4.8}, "O1": {"Vzz_1e21_V_per_m2": 8.1, "asymmetry": 0.95, "isotope": "17O", "quadrupole_coupling_size_MHz": 5.02, "highest_NQR_line_MHz": 1.34}, "O2": {"Vzz_1e21_V_per_m2": -11.2, "asymmetry": 0.72, "isotope": "17O", "quadrupole_coupling_size_MHz": 6.95, "highest_NQR_line_MHz": 1.93}, "O3": {"Vzz_1e21_V_per_m2": 11.5, "asymmetry": 0.53, "isotope": "17O", "quadrupole_coupling_size_MHz": 7.1, "highest_NQR_line_MHz": 2.03}}}, "structure": {"cell": {"a": 10.521, "b": 10.2, "c": 5.535, "beta": 110.33}, "sites": [["Ag", "4e", 0, 0.096, 0.25], ["Hg", "4e", 0, 0.7196, 0.25], ["Ge", "8f", 0.202, 0.419, 0.2553], ["O", "8f", 0.1211, 0.0818, 0.6381], ["O", "8f", 0.127, 0.2693, 0.1296], ["O", "8f", 0.1422, 0.462, 0.5064]], "relaxed_in": "r²SCAN", "starting_structure": "a calculated one from the Alexandria database"}, "ground_state": {"method": "r²SCAN", "program": "dft", "energy_above_hull_meV_per_atom": 53, "magnetic_order": "antiferromagnetic"}, "notes_on_the_results": {"notes": ["Where the asymmetry is near 1, Vzz's sign and axis say little.", "The remaining notes are on the crystal's structure and ground state.", "Without a U, the gap in r²SCAN of a compound with moments on an open d shell can be several times too narrow."]}, "run_times": {"this_property": ["r²SCAN single point with electric field gradients (20 atoms, 144 k-points, spin-polarised): 5.3 min on 4 vCPUs (Intel Xeon)."]}}